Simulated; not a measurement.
{"formula": "Hf2TiPtN", "space_group": "P4/mmm", "property": "electric field gradients and quadrupole couplings", "method": {"name": "r²SCAN", "program": "dft", "known_error": "In our tests on 74 crystals, none a known magnet or with a U, 83 quadrupole couplings lay typically 10% from the measured ones, but small ones can be far off, and in four salts with nearly degenerate d orbitals Fe's Mössbauer splittings were mostly 1.6 to 3 times too large."}, "notes": ["The gradients are for atoms at rest. Vzz is the tensor's principal value of largest size. A coupling is the size of eQVzz/h, for the isotope's tabulated quadrupole moment Q (Stone, IAEA, INDC(NDS)-0833, 2021).", "Spin–orbit coupling is left out, which can move the gradients at and beside Hf and Pt. In our tests it moved some heavy elements' by next to nothing, and Bi's in Bi₂Se₃ by over half.", "The gradients are those of the magnetic state, whose order, uneven filling of the orbitals or slight distortion can give a site a gradient or an asymmetry that the structure's symmetry forbids. Where it makes a site's atoms differ, the largest is given. An NQR line leaves out the hyperfine field of that order, which would split it."], "caution": "Some of these results are doubtful; see the notes after them.", "values": {"sites": {"Hf": {"Vzz_1e21_V_per_m2": -25.6, "asymmetry": 0.06, "isotope": "177Hf", "quadrupole_coupling_size_MHz": 2089, "highest_NQR_line_MHz": 447}, "Ti": {"Vzz_1e21_V_per_m2": -9.39, "asymmetry": 0.0, "isotope": "49Ti", "quadrupole_coupling_size_MHz": 56.1, "highest_NQR_line_MHz": 12.0}, "Pt": {"Vzz_1e21_V_per_m2": null}, "N": {"Vzz_1e21_V_per_m2": -0.28, "asymmetry": 0.0, "Vzz_axis": "along c (towards a neighbouring Ti)", "isotope": "14N", "quadrupole_coupling_size_MHz": 0.138, "highest_NQR_line_MHz": 0.104}}}, "structure": {"cell": {"a": 4.359, "c": 4.096}, "sites": [["Hf", "2e", 0, 0.5, 0.5], ["Ti", "1a", 0, 0, 0], ["Pt", "1c", 0.5, 0.5, 0], ["N", "1b", 0, 0, 0.5]], "relaxed_in": "r²SCAN", "starting_structure": "a calculated one from the Alexandria database"}, "ground_state": {"method": "r²SCAN", "program": "dft", "energy_above_hull_meV_per_atom": 98, "magnetic_order": "antiferromagnetic", "kind_of_order_is_decided_in_this_method": false}, "notes_on_the_results": {"notes": ["In 10²¹ V/m², Vzz comes out as −2.15 (asymmetry 0.00) at Pt. That isn't given as a value, since it's what is left of large parts that cancel, on which our codes have disagreed.", "By Löwdin's projections, N's p orbital along the axis of Vzz holds 1.42 electrons, and the two across it 1.42 each on average. These counts move charge from anions to cations, so they compare only between sites with like neighbours, and to about 0.03 electron. In our tests an imbalance of under 0.2 electron followed the gradient poorly.", "At Hf and Ti, a coarser mesh of k-points may change the gradient by up to a quarter, or by 0.04 × 10²¹ V/m² where it is small.", "The remaining notes are on the crystal's structure and ground state.", "The magnetic order is undecided, since the lowest states are too close to rank with confidence. Only some starts reach its moments, and DFT often gives such a metal moments that the real one lacks, so this one's may not be real.", "Spin–orbit coupling takes the ground state's density of states at the Fermi level from 0.42 to 0.52 per eV per atom."]}, "run_times": {"this_property": ["r²SCAN single point with electric field gradients, 2 runs (10 atoms, spin-polarised): 66 s (11×11×11 k-mesh) and 2.3 min (14×14×14 k-mesh) on 16 vCPUs (AMD EPYC).", "r²SCAN single point (10 atoms, 600 k-points, spin-polarised): 29 s on 16 vCPUs (AMD EPYC).", "Together these used 62 vCPU-minutes."]}}